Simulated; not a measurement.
{"material": "amorphous Nd₂O₃ on 4H-SiC", "family": "amorphous insulators on GaN and silicon carbide", "design": {"channel": "4H-SiC", "host": "Nd", "guest": null, "share": 0.5, "nitrogen": 0}, "what": "one periodic stack of partly crystallised Nd₂O₃ and 4H-SiC(0001), with two interfaces", "formula": "Nd34C120H24O63Si120", "method": "Quenched from the melt with the learned potential PET-MAD, and partly relaxed in r²SCAN (our DFT code) with the channel's inner planes held. The barriers use this stack's line-up, HSE06 edges for the channel, and dielectric-dependent PBE0 edges for the vibrating glass. The channel is two mirrored halves, whose backs are capped with hydrogen and face each other across a gap.", "check_against_measurements": {"summary": "Barriers for holes were compared with 18 photoemission values from three groups, mostly of simple oxides on GaN. A change of insulator within one group's values was 0.63 eV off, against 1.03 eV for predicting no change, but among the metal oxides alone it was hardly better than predicting no change. Barriers for electrons failed the same check (1.6 eV off, no better than no change), and oxynitrides, the interface's own dipole and the other properties are unchecked.", "properties": {"barrier for holes": {"bar": "missed, with an error in a change of 0.63 eV, where 0.5 was allowed and predicting no change gives 1.03", "least_change_taken_as_resolved": "0.65 eV"}}, "failed": {"barrier for electrons": "an error in a change of 1.63 eV, against a bar of 0.50 and 1.60 for predicting no change"}}, "known_limit": "Against 12 measured cases on GaN and SiC, ten of this method's conduction edges were within about 0.8 eV, as often high as low. MgO's was about 3 eV too low, and that of an oxide of Al and Ti 1.5 eV too high. So a change in the barrier for electrons between insulators was no better than predicting none. Where our DFT code holds a lanthanide's 4f shell in the core, it uses pslibrary's PAW files with an added f projector. That projector was set by agreement with VASP, so a repeat in VASP isn't wholly independent.", "caveats": ["The learned potential treated Nd as La. DFT has Nd with its 4f shell in the core, so the edges leave out any 4f levels.", "By our own rule, a cell is partly crystallised if its cations' strongest Bragg peak is over half a perfect crystal's. Glassy ones have 0.15 to 0.4 of it, and some lie between.", "The hybrid's gaps of these glasses can miss those of real films by about 2 eV either way. Silica's is 9.9 eV against a measured 8.9 (Afanas'ev and Stesmans, 2000), and MgO's barriers on GaN are 2.3 eV for holes and 0.1 for electrons, against a measured 1.2 and 2.8 (Supardan and colleagues, 2019)."], "caution": "Some of these results are doubtful; see the notes after them.", "quench_ps": 13.8, "partly_crystallised": true, "strongest_bragg_peak_of_the_cations": 0.662, "barriers_ev": {"electrons": 0.445, "holes": 1.371}, "r2scan_gap_at_one_k_point_ev": 1.385, "largest_force_left_ev_angstrom": 0.049, "structure_from_learned_potential": {"lattice_angstrom": [[9.228, 5.328, 0.0], [-9.228, 5.328, 0.0], [0.0, 0.0, 46.169]], "sites_fractional": [["Si", 0.0012, 0.4952, 0.5938], ["Si", 0.1678, 0.8364, 0.5949], ["Si", 0.0009, 0.002, 0.5942], ["Si", 0.1675, 0.3337, 0.5956], ["Si", 0.3331, 0.6698, 0.5951], ["Si", 0.3375, 0.1692, 0.5932], ["Si", 0.5025, 0.5051, 0.5949], ["Si", 0.6655, 0.8348, 0.5944], ["Si", 0.4968, 0.9996, 0.59], ["Si", 0.6668, 0.3364, 0.5856], ["Si", 0.8352, 0.6721, 0.5961], ["Si", 0.8294, 0.1636, 0.5933], ["C", 0.1655, 0.6672, 0.5807], ["C", 0.3318, 0.0006, 0.579], ["C", 0.1692, 0.1685, 0.5804], ["C", 0.3335, 0.5022, 0.5809], ["C", 0.4996, 0.8335, 0.5795], ["C", 0.5012, 0.3376, 0.5792], ["C", 0.669, 0.6695, 0.5806], ["C", 0.8326, 0.9995, 0.5799], ["C", 0.6649, 0.168, 0.5789], ["C", 0.8355, 0.5032, 0.5807], ["C", 0.0008, 0.8347, 0.5805], ["C", 0.9991, 0.3296, 0.5799], ["Si", 0.1668, 0.6667, 0.5397], ["Si", 0.3323, 0.9993, 0.5386], ["Si", 0.1665, 0.1669, 0.5396], ["Si", 0.333, 0.5006, 0.5399], ["Si", 0.4996, 0.8328, 0.5389], ["Si", 0.4994, 0.3343, 0.5381], ["Si", 0.6673, 0.6679, 0.5397], ["Si", 0.8336, 0.9996, 0.5393], ["Si", 0.6663, 0.1663, 0.5377], ["Si", 0.8345, 0.5017, 0.5387], ["Si", 0.9999, 0.8337, 0.5397], ["Si", 0.0008, 0.3326, 0.5393], ["C", 0.1667, 0.5, 0.5255], ["C", 0.3333, 0.8333, 0.5255], ["C", 0.1667, 1.0, 0.5255], ["C", 0.3333, 0.3333, 0.5255], ["C", 0.5, 0.6667, 0.5255], ["C", 0.5, 0.1667, 0.5255], ["C", 0.6667, 0.5, 0.5255], ["C", 0.8333, 0.8333, 0.5255], ["C", 0.6667, 1.0, 0.5255], ["C", 0.8333, 0.3333, 0.5255], ["C", 0.0, 0.6667, 0.5255], ["C", 0.0, 0.1667, 0.5255], ["Si", 0.1667, 0.5, 0.4845], ["Si", 0.3333, 0.8333, 0.4845], ["Si", 0.1667, 1.0, 0.4845], ["Si", 0.3333, 0.3333, 0.4845], ["Si", 0.5, 0.6667, 0.4845], ["Si", 0.5, 0.1667, 0.4845], ["Si", 0.6667, 0.5, 0.4845], ["Si", 0.8333, 0.8333, 0.4845], ["Si", 0.6667, 1.0, 0.4845], ["Si", 0.8333, 0.3333, 0.4845], ["Si", 0.0, 0.6667, 0.4845], ["Si", 0.0, 0.1667, 0.4845], ["C", 0.1667, 0.6667, 0.4708], ["C", 0.3333, 0.0, 0.4708], ["C", 0.1667, 0.1667, 0.4708], ["C", 0.3333, 0.5, 0.4708], ["C", 0.5, 0.8333, 0.4708], ["C", 0.5, 0.3333, 0.4708], ["C", 0.6667, 0.6667, 0.4708], ["C", 0.8333, 0.0, 0.4708], ["C", 0.6667, 0.1667, 0.4708], ["C", 0.8333, 0.5, 0.4708], ["C", 0.0, 0.8333, 0.4708], ["C", 0.0, 0.3333, 0.4708], ["Si", 0.1667, 0.6667, 0.4299], ["Si", 0.3333, 0.0, 0.4299], ["Si", 0.1667, 0.1667, 0.4299], ["Si", 0.3333, 0.5, 0.4299], ["Si", 0.5, 0.8333, 0.4299], ["Si", 0.5, 0.3333, 0.4299], ["Si", 0.6667, 0.6667, 0.4299], ["Si", 0.8333, 0.0, 0.4299], ["Si", 0.6667, 0.1667, 0.4299], ["Si", 0.8333, 0.5, 0.4299], ["Si", 0.0, 0.8333, 0.4299], ["Si", 0.0, 0.3333, 0.4299], ["C", 1.0, 0.5, 0.4164], ["C", 0.1667, 0.8333, 0.4164], ["C", 0.0, 0.0, 0.4164], ["C", 0.1667, 0.3333, 0.4164], ["C", 0.3333, 0.6667, 0.4164], ["C", 0.3333, 0.1667, 0.4164], ["C", 0.5, 0.5, 0.4164], ["C", 0.6667, 0.8333, 0.4164], ["C", 0.5, 1.0, 0.4164], ["C", 0.6667, 0.3333, 0.4164], ["C", 0.8333, 0.6667, 0.4164], ["C", 0.8333, 0.1667, 0.4164], ["Si", 1.0, 0.5, 0.3754], ["Si", 0.1667, 0.8333, 0.3754], ["Si", 0.0, 0.0, 0.3754], ["Si", 0.1667, 0.3333, 0.3754], ["Si", 0.3333, 0.6667, 0.3754], ["Si", 0.3333, 0.1667, 0.3754], ["Si", 0.5, 0.5, 0.3754], ["Si", 0.6667, 0.8333, 0.3754], ["Si", 0.5, 1.0, 0.3754], ["Si", 0.6667, 0.3333, 0.3754], ["Si", 0.8333, 0.6667, 0.3754], ["Si", 0.8333, 0.1667, 0.3754], ["C", 0.1667, 0.6667, 0.3618], ["C", 0.3333, 0.0, 0.3618], ["C", 0.1667, 0.1667, 0.3618], ["C", 0.3333, 0.5, 0.3618], ["C", 0.5, 0.8333, 0.3618], ["C", 0.5, 0.3333, 0.3618], ["C", 0.6667, 0.6667, 0.3618], ["C", 0.8333, 0.0, 0.3618], ["C", 0.6667, 0.1667, 0.3618], ["C", 0.8333, 0.5, 0.3618], ["C", 0.0, 0.8333, 0.3618], ["C", 0.0, 0.3333, 0.3618], ["H", 0.1667, 0.6667, 0.3386], ["H", 0.3333, 0.0, 0.3386], ["H", 0.1667, 0.1667, 0.3386], ["H", 0.3333, 0.5, 0.3386], ["H", 0.5, 0.8333, 0.3386], ["H", 0.5, 0.3333, 0.3386], ["H", 0.6667, 0.6667, 0.3386], ["H", 0.8333, 0.0, 0.3386], ["H", 0.6667, 0.1667, 0.3386], ["H", 0.8333, 0.5, 0.3386], ["H", 0.0, 0.8333, 0.3386], ["H", 0.0, 0.3333, 0.3386], ["Si", 0.9971, 0.4981, 0.9982], ["Si", 0.1638, 0.8299, 0.999], ["Si", 0.9946, 0.9898, 0.9999], ["Si", 0.1648, 0.3321, 0.9982], ["Si", 0.3362, 0.6699, 0.0], ["Si", 0.3331, 0.1684, 0.9977], ["Si", 0.4975, 0.5056, 0.9996], ["Si", 0.6676, 0.8337, 0.0051], ["Si", 0.5041, 0.001, 0.9979], ["Si", 0.6662, 0.3323, 0.0002], ["Si", 0.8274, 0.6602, 0.0009], ["Si", 0.8366, 0.1648, 0.0003], ["C", 0.1658, 0.665, 0.0128], ["C", 0.3343, 0.0002, 0.0117], ["C", 0.164, 0.1634, 0.012], ["C", 0.3299, 0.4995, 0.0134], ["C", 0.5, 0.8357, 0.0144], ["C", 0.4985, 0.3355, 0.0125], ["C", 0.6647, 0.6651, 0.0151], ["C", 0.8354, 0.9998, 0.015], ["C", 0.6679, 0.1654, 0.0132], ["C", 0.8325, 0.497, 0.014], ["C", 0.9976, 0.8275, 0.014], ["C", 0.0005, 0.3337, 0.0131], ["Si", 0.1661, 0.6661, 0.054], ["Si", 0.3337, 0.0003, 0.0535], ["Si", 0.1664, 0.1662, 0.0537], ["Si", 0.3322, 0.4995, 0.0542], ["Si", 0.5, 0.8341, 0.055], ["Si", 0.4993, 0.3336, 0.0539], ["Si", 0.6662, 0.6662, 0.0554], ["Si", 0.8339, 0.0001, 0.0553], ["Si", 0.6667, 0.1663, 0.0542], ["Si", 0.8336, 0.4993, 0.0545], ["Si", 1.0, 0.8324, 0.0545], ["Si", 0.0004, 0.3339, 0.0541], ["C", 0.1667, 0.5, 0.0681], ["C", 0.3333, 0.8333, 0.0681], ["C", 0.1667, 1.0, 0.0681], ["C", 0.3333, 0.3333, 0.0681], ["C", 0.5, 0.6667, 0.0681], ["C", 0.5, 0.1667, 0.0681], ["C", 0.6667, 0.5, 0.0681], ["C", 0.8333, 0.8333, 0.0681], ["C", 0.6667, 1.0, 0.0681], ["C", 0.8333, 0.3333, 0.0681], ["C", 0.0, 0.6667, 0.0681], ["C", 0.0, 0.1667, 0.0681], ["Si", 0.1667, 0.5, 0.1091], ["Si", 0.3333, 0.8333, 0.1091], ["Si", 0.1667, 1.0, 0.1091], ["Si", 0.3333, 0.3333, 0.1091], ["Si", 0.5, 0.6667, 0.1091], ["Si", 0.5, 0.1667, 0.1091], ["Si", 0.6667, 0.5, 0.1091], ["Si", 0.8333, 0.8333, 0.1091], ["Si", 0.6667, 1.0, 0.1091], ["Si", 0.8333, 0.3333, 0.1091], ["Si", 0.0, 0.6667, 0.1091], ["Si", 0.0, 0.1667, 0.1091], ["C", 0.1667, 0.6667, 0.1227], ["C", 0.3333, 0.0, 0.1227], ["C", 0.1667, 0.1667, 0.1227], ["C", 0.3333, 0.5, 0.1227], ["C", 0.5, 0.8333, 0.1227], ["C", 0.5, 0.3333, 0.1227], ["C", 0.6667, 0.6667, 0.1227], ["C", 0.8333, 0.0, 0.1227], ["C", 0.6667, 0.1667, 0.1227], ["C", 0.8333, 0.5, 0.1227], ["C", 0.0, 0.8333, 0.1227], ["C", 0.0, 0.3333, 0.1227], ["Si", 0.1667, 0.6667, 0.1636], ["Si", 0.3333, 0.0, 0.1636], ["Si", 0.1667, 0.1667, 0.1636], ["Si", 0.3333, 0.5, 0.1636], ["Si", 0.5, 0.8333, 0.1636], ["Si", 0.5, 0.3333, 0.1636], ["Si", 0.6667, 0.6667, 0.1636], ["Si", 0.8333, 0.0, 0.1636], ["Si", 0.6667, 0.1667, 0.1636], ["Si", 0.8333, 0.5, 0.1636], ["Si", 0.0, 0.8333, 0.1636], ["Si", 0.0, 0.3333, 0.1636], ["C", 1.0, 0.5, 0.1771], ["C", 0.1667, 0.8333, 0.1771], ["C", 0.0, 0.0, 0.1771], ["C", 0.1667, 0.3333, 0.1771], ["C", 0.3333, 0.6667, 0.1771], ["C", 0.3333, 0.1667, 0.1771], ["C", 0.5, 0.5, 0.1771], ["C", 0.6667, 0.8333, 0.1771], ["C", 0.5, 1.0, 0.1771], ["C", 0.6667, 0.3333, 0.1771], ["C", 0.8333, 0.6667, 0.1771], ["C", 0.8333, 0.1667, 0.1771], ["Si", 1.0, 0.5, 0.2181], ["Si", 0.1667, 0.8333, 0.2181], ["Si", 0.0, 0.0, 0.2181], ["Si", 0.1667, 0.3333, 0.2181], ["Si", 0.3333, 0.6667, 0.2181], ["Si", 0.3333, 0.1667, 0.2181], ["Si", 0.5, 0.5, 0.2181], ["Si", 0.6667, 0.8333, 0.2181], ["Si", 0.5, 1.0, 0.2181], ["Si", 0.6667, 0.3333, 0.2181], ["Si", 0.8333, 0.6667, 0.2181], ["Si", 0.8333, 0.1667, 0.2181], ["C", 0.1667, 0.6667, 0.2318], ["C", 0.3333, 0.0, 0.2318], ["C", 0.1667, 0.1667, 0.2318], ["C", 0.3333, 0.5, 0.2318], ["C", 0.5, 0.8333, 0.2318], ["C", 0.5, 0.3333, 0.2318], ["C", 0.6667, 0.6667, 0.2318], ["C", 0.8333, 0.0, 0.2318], ["C", 0.6667, 0.1667, 0.2318], ["C", 0.8333, 0.5, 0.2318], ["C", 0.0, 0.8333, 0.2318], ["C", 0.0, 0.3333, 0.2318], ["H", 0.1667, 0.6667, 0.255], ["H", 0.3333, 0.0, 0.255], ["H", 0.1667, 0.1667, 0.255], ["H", 0.3333, 0.5, 0.255], ["H", 0.5, 0.8333, 0.255], ["H", 0.5, 0.3333, 0.255], ["H", 0.6667, 0.6667, 0.255], ["H", 0.8333, 0.0, 0.255], ["H", 0.6667, 0.1667, 0.255], ["H", 0.8333, 0.5, 0.255], ["H", 0.0, 0.8333, 0.255], ["H", 0.0, 0.3333, 0.255], ["O", 0.1516, 0.4492, 0.6931], ["O", 0.7475, 0.0211, 0.7934], ["Nd", 0.1896, 0.3157, 0.8619], ["O", 0.8465, 0.1532, 0.9654], ["Nd", 0.9371, 0.4821, 0.8662], ["O", 0.9238, 0.2217, 0.7473], ["O", 0.3582, 0.6897, 0.9651], ["O", 0.1727, 0.5103, 0.8432], ["O", 0.2084, 0.5115, 0.753], ["O", 0.4824, 0.9855, 0.8517], ["O", 0.9101, 0.4513, 0.7894], ["O", 0.016, 0.8436, 0.6845], ["Nd", 0.9478, 0.2728, 0.665], ["O", 0.0387, 0.1227, 0.6903], ["O", 0.8022, 0.6425, 0.9665], ["Nd", 0.594, 0.5773, 0.7347], ["O", 0.001, 0.0046, 0.6293], ["Nd", 0.0499, 0.7058, 0.7937], ["O", 0.6766, 0.3817, 0.7401], ["Nd", 0.587, 0.6199, 0.8681], ["O", 0.0825, 0.7066, 0.7377], ["O", 0.1338, 0.6823, 0.9015], ["Nd", 0.6006, 0.7999, 0.9387], ["O", 0.3412, 0.6865, 0.6301], ["O", 0.2648, 0.1415, 0.845], ["O", 0.8027, 0.4689, 0.9061], ["O", 0.5301, 0.1796, 0.9082], ["O", 0.7967, 0.1492, 0.6273], ["O", 0.9919, 0.4795, 0.6283], ["Nd", 0.3253, 0.7412, 0.7328], ["O", 0.7623, 0.0193, 0.9112], ["O", 0.4292, 0.6972, 0.8996], ["O", 0.4877, 0.1748, 0.8022], ["Nd", 0.7617, 0.2458, 0.9302], ["O", 0.5148, 0.9987, 0.9624], ["Nd", 0.9281, 0.4433, 0.7342], ["O", 0.504, 0.9986, 0.746], ["O", 0.457, 0.4267, 0.7751], ["O", 0.4576, 0.7428, 0.6918], ["Nd", 0.1719, 0.2991, 0.7273], ["Nd", 0.749, 0.808, 0.8004], ["O", 0.3373, 0.1747, 0.9619], ["Nd", 0.3413, 0.5583, 0.7953], ["Nd", 0.4656, 0.1822, 0.7234], ["O", 0.7809, 0.252, 0.8455], ["Nd", 0.0081, 0.8755, 0.7333], ["O", 0.0329, 0.3365, 0.9008], ["O", 0.5142, 0.7368, 0.8296], ["O", 0.6561, 0.4752, 0.8403], ["O", 0.2274, 0.1005, 0.742], ["Nd", 0.043, 0.931, 0.8558], ["O", 0.4992, 0.532, 0.9648], ["Nd", 0.9476, 0.7147, 0.9287], ["O", 0.1617, 0.3317, 0.9627], ["Nd", 0.3065, 0.7471, 0.8622], ["O", 0.7247, 0.0384, 0.6846], ["Nd", 0.5099, 0.2266, 0.8589], ["O", 0.1789, 0.85, 0.6299], ["O", 0.1646, 0.3341, 0.6308], ["O", 0.8004, 0.6642, 0.7704], ["O", 0.9929, 0.4972, 0.9627], ["O", 0.5409, 0.7401, 0.7613], ["Nd", 0.327, 0.998, 0.9317], ["O", 0.974, 0.1239, 0.8489], ["O", 0.4082, 0.3839, 0.7052], ["Nd", 0.0138, 0.6476, 0.6618], ["O", 0.3833, 0.019, 0.6857], ["O", 0.1005, 0.9743, 0.9065], ["O", 0.6973, 0.6792, 0.9131], ["O", 0.0317, 0.9232, 0.7977], ["O", 0.8457, 0.6765, 0.631], ["Nd", 0.5058, 0.9293, 0.658], ["O", 0.3614, 0.1757, 0.6273], ["Nd", 0.9388, 0.2536, 0.8026], ["Nd", 0.7327, 0.0206, 0.8624], ["O", 0.7958, 0.8279, 0.8499], ["O", 0.9702, 0.9623, 0.9652], ["O", 0.1556, 0.8249, 0.9637], ["O", 0.0616, 0.7213, 0.8437], ["Nd", 0.668, 0.4143, 0.7921], ["O", 0.6549, 0.8371, 0.6293], ["O", 0.4223, 0.3819, 0.8863], ["O", 0.2876, 0.7648, 0.7903], ["Nd", 0.5047, 0.9654, 0.799], ["O", 0.1781, 0.3081, 0.8057], ["O", 0.5057, 0.5016, 0.6292], ["Nd", 0.2028, 0.0656, 0.6629], ["Nd", 0.718, 0.9963, 0.7336], ["Nd", 0.1897, 0.5379, 0.9318], ["O", 0.6644, 0.3273, 0.9651], ["Nd", 0.3589, 0.5186, 0.6634], ["O", 0.7774, 0.8194, 0.7178], ["Nd", 0.8231, 0.8801, 0.6661], ["Nd", 0.0184, 0.126, 0.9309], ["O", 0.8762, 0.432, 0.6869], ["Nd", 0.2613, 0.1566, 0.7934], ["Nd", 0.562, 0.4194, 0.9311]]}, "structure_after_r2scan": {"lattice_angstrom": [[9.228, 5.328, 0.0], [-9.228, 5.328, 0.0], [0.0, 0.0, 46.169]], "sites_fractional": [["Si", 0.0009, 0.4942, 0.5943], ["Si", 0.1643, 0.8317, 0.5958], ["Si", 0.0015, 0.0014, 0.5949], ["Si", 0.167, 0.3341, 0.5961], ["Si", 0.3322, 0.668, 0.5961], ["Si", 0.3366, 0.1699, 0.5939], ["Si", 0.5008, 0.5038, 0.5958], ["Si", 0.6694, 0.8356, 0.596], ["Si", 0.4968, 0.9998, 0.5848], ["Si", 0.6654, 0.3368, 0.5861], ["Si", 0.8327, 0.6702, 0.5962], ["Si", 0.8296, 0.1634, 0.5939], ["C", 0.1657, 0.6662, 0.5812], ["C", 0.3299, 0.9988, 0.5797], ["C", 0.1687, 0.1685, 0.5809], ["C", 0.3331, 0.5021, 0.5813], ["C", 0.501, 0.8342, 0.5807], ["C", 0.4999, 0.3369, 0.5795], ["C", 0.6673, 0.6689, 0.5812], ["C", 0.8334, 0.9997, 0.5805], ["C", 0.6649, 0.1683, 0.5787], ["C", 0.8351, 0.5022, 0.581], ["C", 0.0, 0.8335, 0.5809], ["C", 0.9983, 0.3292, 0.5802], ["Si", 0.1663, 0.6659, 0.5401], ["Si", 0.331, 0.9989, 0.5383], ["Si", 0.1666, 0.1673, 0.54], ["Si", 0.3326, 0.5003, 0.5403], ["Si", 0.4999, 0.8321, 0.5387], ["Si", 0.4993, 0.3347, 0.5384], ["Si", 0.6674, 0.6679, 0.5402], ["Si", 0.8344, 0.9996, 0.5398], ["Si", 0.6671, 0.1672, 0.5372], ["Si", 0.8341, 0.5015, 0.5389], ["Si", 0.9995, 0.8331, 0.54], ["Si", 0.0009, 0.3322, 0.5397], ["C", 0.1667, 0.5, 0.5255], ["C", 0.3333, 0.8333, 0.5255], ["C", 0.1667, 1.0, 0.5255], ["C", 0.3333, 0.3333, 0.5255], ["C", 0.5, 0.6667, 0.5255], ["C", 0.5, 0.1667, 0.5255], ["C", 0.6667, 0.5, 0.5255], ["C", 0.8333, 0.8333, 0.5255], ["C", 0.6667, 1.0, 0.5255], ["C", 0.8333, 0.3333, 0.5255], ["C", 0.0, 0.6667, 0.5255], ["C", 0.0, 0.1667, 0.5255], ["Si", 0.1667, 0.5, 0.4845], ["Si", 0.3333, 0.8333, 0.4845], ["Si", 0.1667, 1.0, 0.4845], ["Si", 0.3333, 0.3333, 0.4845], ["Si", 0.5, 0.6667, 0.4845], ["Si", 0.5, 0.1667, 0.4845], ["Si", 0.6667, 0.5, 0.4845], ["Si", 0.8333, 0.8333, 0.4845], ["Si", 0.6667, 1.0, 0.4845], ["Si", 0.8333, 0.3333, 0.4845], ["Si", 0.0, 0.6667, 0.4845], ["Si", 0.0, 0.1667, 0.4845], ["C", 0.1667, 0.6667, 0.4708], ["C", 0.3333, 0.0, 0.4708], ["C", 0.1667, 0.1667, 0.4708], ["C", 0.3333, 0.5, 0.4708], ["C", 0.5, 0.8333, 0.4708], ["C", 0.5, 0.3333, 0.4708], ["C", 0.6667, 0.6667, 0.4708], ["C", 0.8333, 0.0, 0.4708], ["C", 0.6667, 0.1667, 0.4708], ["C", 0.8333, 0.5, 0.4708], ["C", 0.0, 0.8333, 0.4708], ["C", 0.0, 0.3333, 0.4708], ["Si", 0.1667, 0.6667, 0.4299], ["Si", 0.3333, 0.0, 0.4299], ["Si", 0.1667, 0.1667, 0.4299], ["Si", 0.3333, 0.5, 0.4299], ["Si", 0.5, 0.8333, 0.4299], ["Si", 0.5, 0.3333, 0.4299], ["Si", 0.6667, 0.6667, 0.4299], ["Si", 0.8333, 0.0, 0.4299], ["Si", 0.6667, 0.1667, 0.4299], ["Si", 0.8333, 0.5, 0.4299], ["Si", 0.0, 0.8333, 0.4299], ["Si", 0.0, 0.3333, 0.4299], ["C", 1.0, 0.5, 0.4164], ["C", 0.1667, 0.8333, 0.4164], ["C", 0.0, 0.0, 0.4164], ["C", 0.1667, 0.3333, 0.4164], ["C", 0.3333, 0.6667, 0.4164], ["C", 0.3333, 0.1667, 0.4164], ["C", 0.5, 0.5, 0.4164], ["C", 0.6667, 0.8333, 0.4164], ["C", 0.5, 1.0, 0.4164], ["C", 0.6667, 0.3333, 0.4164], ["C", 0.8333, 0.6667, 0.4164], ["C", 0.8333, 0.1667, 0.4164], ["Si", 1.0, 0.5, 0.3754], ["Si", 0.1667, 0.8333, 0.3754], ["Si", 0.0, 0.0, 0.3754], ["Si", 0.1667, 0.3333, 0.3754], ["Si", 0.3333, 0.6667, 0.3754], ["Si", 0.3333, 0.1667, 0.3754], ["Si", 0.5, 0.5, 0.3754], ["Si", 0.6667, 0.8333, 0.3754], ["Si", 0.5, 1.0, 0.3754], ["Si", 0.6667, 0.3333, 0.3754], ["Si", 0.8333, 0.6667, 0.3754], ["Si", 0.8333, 0.1667, 0.3754], ["C", 0.1667, 0.6667, 0.3618], ["C", 0.3333, 0.0, 0.3618], ["C", 0.1667, 0.1667, 0.3618], ["C", 0.3333, 0.5, 0.3618], ["C", 0.5, 0.8333, 0.3618], ["C", 0.5, 0.3333, 0.3618], ["C", 0.6667, 0.6667, 0.3618], ["C", 0.8333, 0.0, 0.3618], ["C", 0.6667, 0.1667, 0.3618], ["C", 0.8333, 0.5, 0.3618], ["C", 0.0, 0.8333, 0.3618], ["C", 0.0, 0.3333, 0.3618], ["H", 0.1667, 0.6667, 0.3386], ["H", 0.3333, 0.0, 0.3386], ["H", 0.1667, 0.1667, 0.3386], ["H", 0.3333, 0.5, 0.3386], ["H", 0.5, 0.8333, 0.3386], ["H", 0.5, 0.3333, 0.3386], ["H", 0.6667, 0.6667, 0.3386], ["H", 0.8333, 0.0, 0.3386], ["H", 0.6667, 0.1667, 0.3386], ["H", 0.8333, 0.5, 0.3386], ["H", 0.0, 0.8333, 0.3386], ["H", 0.0, 0.3333, 0.3386], ["Si", 0.9987, 0.4994, 0.9979], ["Si", 0.1622, 0.827, 0.9989], ["Si", 0.0017, 0.9931, 0.0005], ["Si", 0.1624, 0.3284, 0.9979], ["Si", 0.3344, 0.6652, 0.9988], ["Si", 0.3338, 0.1698, 0.9981], ["Si", 0.4967, 0.5019, 0.9988], ["Si", 0.6686, 0.8341, 0.0093], ["Si", 0.5017, 0.0022, 0.9971], ["Si", 0.6667, 0.333, 0.9995], ["Si", 0.8309, 0.6639, 0.0007], ["Si", 0.8352, 0.1653, 0.9996], ["C", 0.1677, 0.6645, 0.0127], ["C", 0.3327, 0.9993, 0.0113], ["C", 0.1665, 0.1651, 0.0129], ["C", 0.33, 0.4973, 0.0127], ["C", 0.5001, 0.8349, 0.0129], ["C", 0.5002, 0.3356, 0.0125], ["C", 0.6641, 0.6649, 0.0145], ["C", 0.8365, 0.0002, 0.0144], ["C", 0.6669, 0.1651, 0.0127], ["C", 0.8332, 0.4983, 0.0134], ["C", 0.999, 0.8282, 0.0144], ["C", 0.9992, 0.3329, 0.0127], ["Si", 0.1662, 0.6654, 0.0537], ["Si", 0.3333, 0.0004, 0.0532], ["Si", 0.1673, 0.1667, 0.0538], ["Si", 0.3315, 0.4984, 0.0538], ["Si", 0.4991, 0.8338, 0.0551], ["Si", 0.4993, 0.3335, 0.0537], ["Si", 0.666, 0.6654, 0.0556], ["Si", 0.8348, 0.0009, 0.0556], ["Si", 0.6665, 0.1668, 0.0538], ["Si", 0.8341, 0.4995, 0.0541], ["Si", 0.0006, 0.8322, 0.0546], ["Si", 0.9999, 0.334, 0.0537], ["C", 0.1667, 0.5, 0.0681], ["C", 0.3333, 0.8333, 0.0681], ["C", 0.1667, 1.0, 0.0681], ["C", 0.3333, 0.3333, 0.0681], ["C", 0.5, 0.6667, 0.0681], ["C", 0.5, 0.1667, 0.0681], ["C", 0.6667, 0.5, 0.0681], ["C", 0.8333, 0.8333, 0.0681], ["C", 0.6667, 1.0, 0.0681], ["C", 0.8333, 0.3333, 0.0681], ["C", 0.0, 0.6667, 0.0681], ["C", 0.0, 0.1667, 0.0681], ["Si", 0.1667, 0.5, 0.1091], ["Si", 0.3333, 0.8333, 0.1091], ["Si", 0.1667, 1.0, 0.1091], ["Si", 0.3333, 0.3333, 0.1091], ["Si", 0.5, 0.6667, 0.1091], ["Si", 0.5, 0.1667, 0.1091], ["Si", 0.6667, 0.5, 0.1091], ["Si", 0.8333, 0.8333, 0.1091], ["Si", 0.6667, 1.0, 0.1091], ["Si", 0.8333, 0.3333, 0.1091], ["Si", 0.0, 0.6667, 0.1091], ["Si", 0.0, 0.1667, 0.1091], ["C", 0.1667, 0.6667, 0.1227], ["C", 0.3333, 0.0, 0.1227], ["C", 0.1667, 0.1667, 0.1227], ["C", 0.3333, 0.5, 0.1227], ["C", 0.5, 0.8333, 0.1227], ["C", 0.5, 0.3333, 0.1227], ["C", 0.6667, 0.6667, 0.1227], ["C", 0.8333, 0.0, 0.1227], ["C", 0.6667, 0.1667, 0.1227], ["C", 0.8333, 0.5, 0.1227], ["C", 0.0, 0.8333, 0.1227], ["C", 0.0, 0.3333, 0.1227], ["Si", 0.1667, 0.6667, 0.1636], ["Si", 0.3333, 0.0, 0.1636], ["Si", 0.1667, 0.1667, 0.1636], ["Si", 0.3333, 0.5, 0.1636], ["Si", 0.5, 0.8333, 0.1636], ["Si", 0.5, 0.3333, 0.1636], ["Si", 0.6667, 0.6667, 0.1636], ["Si", 0.8333, 0.0, 0.1636], ["Si", 0.6667, 0.1667, 0.1636], ["Si", 0.8333, 0.5, 0.1636], ["Si", 0.0, 0.8333, 0.1636], ["Si", 0.0, 0.3333, 0.1636], ["C", 1.0, 0.5, 0.1771], ["C", 0.1667, 0.8333, 0.1771], ["C", 0.0, 0.0, 0.1771], ["C", 0.1667, 0.3333, 0.1771], ["C", 0.3333, 0.6667, 0.1771], ["C", 0.3333, 0.1667, 0.1771], ["C", 0.5, 0.5, 0.1771], ["C", 0.6667, 0.8333, 0.1771], ["C", 0.5, 1.0, 0.1771], ["C", 0.6667, 0.3333, 0.1771], ["C", 0.8333, 0.6667, 0.1771], ["C", 0.8333, 0.1667, 0.1771], ["Si", 1.0, 0.5, 0.2181], ["Si", 0.1667, 0.8333, 0.2181], ["Si", 0.0, 0.0, 0.2181], ["Si", 0.1667, 0.3333, 0.2181], ["Si", 0.3333, 0.6667, 0.2181], ["Si", 0.3333, 0.1667, 0.2181], ["Si", 0.5, 0.5, 0.2181], ["Si", 0.6667, 0.8333, 0.2181], ["Si", 0.5, 1.0, 0.2181], ["Si", 0.6667, 0.3333, 0.2181], ["Si", 0.8333, 0.6667, 0.2181], ["Si", 0.8333, 0.1667, 0.2181], ["C", 0.1667, 0.6667, 0.2318], ["C", 0.3333, 0.0, 0.2318], ["C", 0.1667, 0.1667, 0.2318], ["C", 0.3333, 0.5, 0.2318], ["C", 0.5, 0.8333, 0.2318], ["C", 0.5, 0.3333, 0.2318], ["C", 0.6667, 0.6667, 0.2318], ["C", 0.8333, 0.0, 0.2318], ["C", 0.6667, 0.1667, 0.2318], ["C", 0.8333, 0.5, 0.2318], ["C", 0.0, 0.8333, 0.2318], ["C", 0.0, 0.3333, 0.2318], ["H", 0.1667, 0.6667, 0.255], ["H", 0.3333, 0.0, 0.255], ["H", 0.1667, 0.1667, 0.255], ["H", 0.3333, 0.5, 0.255], ["H", 0.5, 0.8333, 0.255], ["H", 0.5, 0.3333, 0.255], ["H", 0.6667, 0.6667, 0.255], ["H", 0.8333, 0.0, 0.255], ["H", 0.6667, 0.1667, 0.255], ["H", 0.8333, 0.5, 0.255], ["H", 0.0, 0.8333, 0.255], ["H", 0.0, 0.3333, 0.255], ["O", 0.1499, 0.4397, 0.693], ["O", 0.7373, 0.0015, 0.7961], ["Nd", 0.1909, 0.3012, 0.8603], ["O", 0.8389, 0.1475, 0.9646], ["Nd", 0.9122, 0.4654, 0.8637], ["O", 0.9169, 0.2058, 0.7476], ["O", 0.3561, 0.6781, 0.9638], ["O", 0.1534, 0.4845, 0.8406], ["O", 0.1962, 0.493, 0.7526], ["O", 0.4799, 0.9553, 0.85], ["O", 0.9038, 0.4328, 0.79], ["O", 0.0163, 0.8367, 0.6863], ["Nd", 0.9518, 0.2759, 0.6643], ["O", 0.0422, 0.1211, 0.6874], ["O", 0.8078, 0.6564, 0.9664], ["Nd", 0.5945, 0.5658, 0.7364], ["O", 0.0034, 0.0022, 0.63], ["Nd", 0.0475, 0.6865, 0.7947], ["O", 0.6735, 0.3706, 0.7407], ["Nd", 0.5935, 0.5917, 0.8659], ["O", 0.0814, 0.6927, 0.74], ["O", 0.1155, 0.6402, 0.8994], ["Nd", 0.5762, 0.7563, 0.9349], ["O", 0.3481, 0.6884, 0.631], ["O", 0.2609, 0.119, 0.8443], ["O", 0.7886, 0.4291, 0.9072], ["O", 0.5, 0.1514, 0.9072], ["O", 0.7907, 0.1517, 0.6276], ["O", 0.9945, 0.4799, 0.629], ["Nd", 0.321, 0.7245, 0.7347], ["O", 0.7419, 0.9942, 0.9108], ["O", 0.4167, 0.6638, 0.8986], ["O", 0.4866, 0.1626, 0.8022], ["Nd", 0.7092, 0.1942, 0.9308], ["O", 0.5063, 0.001, 0.9615], ["Nd", 0.9302, 0.4312, 0.7352], ["O", 0.4969, 0.9858, 0.7458], ["O", 0.4687, 0.4301, 0.7781], ["O", 0.4503, 0.7372, 0.6925], ["Nd", 0.1688, 0.2876, 0.7258], ["Nd", 0.7203, 0.7795, 0.7999], ["O", 0.341, 0.1807, 0.9623], ["Nd", 0.3256, 0.5342, 0.7948], ["Nd", 0.4631, 0.169, 0.7238], ["O", 0.7812, 0.2285, 0.8462], ["Nd", 0.0096, 0.8623, 0.7361], ["O", 0.075, 0.3128, 0.9013], ["O", 0.501, 0.6842, 0.8297], ["O", 0.6831, 0.4523, 0.8427], ["O", 0.2282, 0.0959, 0.741], ["Nd", 0.0385, 0.9168, 0.8554], ["O", 0.5035, 0.5249, 0.9637], ["Nd", 0.9423, 0.6733, 0.9291], ["O", 0.1522, 0.3201, 0.9627], ["Nd", 0.2914, 0.7136, 0.861], ["O", 0.729, 0.0315, 0.6857], ["Nd", 0.5022, 0.2, 0.8577], ["O", 0.1725, 0.8409, 0.631], ["O", 0.1636, 0.3385, 0.6313], ["O", 0.7974, 0.6488, 0.7728], ["O", 0.0, 0.5056, 0.9623], ["O", 0.5301, 0.7271, 0.7616], ["Nd", 0.2949, 0.9962, 0.9331], ["O", 0.9736, 0.1053, 0.8493], ["O", 0.4092, 0.3919, 0.7066], ["Nd", 0.9873, 0.6356, 0.6615], ["O", 0.3972, 0.029, 0.6838], ["O", 0.0773, 0.9394, 0.9061], ["O", 0.686, 0.6445, 0.9116], ["O", 0.051, 0.9099, 0.7929], ["O", 0.8377, 0.6695, 0.6313], ["Nd", 0.5103, 0.9163, 0.6605], ["O", 0.3594, 0.1706, 0.6278], ["Nd", 0.934, 0.2369, 0.8034], ["Nd", 0.7293, 0.9984, 0.8607], ["O", 0.7901, 0.8094, 0.8478], ["O", 0.994, 0.9766, 0.9661], ["O", 0.1488, 0.8139, 0.9636], ["O", 0.0557, 0.7087, 0.8442], ["Nd", 0.6676, 0.3998, 0.7919], ["O", 0.6627, 0.8415, 0.631], ["O", 0.4267, 0.3623, 0.8829], ["O", 0.2855, 0.7453, 0.7923], ["Nd", 0.4975, 0.953, 0.7983], ["O", 0.1704, 0.2861, 0.8035], ["O", 0.5002, 0.4968, 0.6301], ["Nd", 0.2023, 0.0463, 0.6627], ["Nd", 0.713, 0.9846, 0.7343], ["Nd", 0.1812, 0.5134, 0.9314], ["O", 0.6632, 0.3264, 0.9643], ["Nd", 0.355, 0.5147, 0.6642], ["O", 0.7807, 0.815, 0.7208], ["Nd", 0.8374, 0.8945, 0.6686], ["Nd", 0.9902, 0.1063, 0.93], ["O", 0.8788, 0.4258, 0.6876], ["Nd", 0.2577, 0.1391, 0.7932], ["Nd", 0.5513, 0.3985, 0.9291]]}, "definitions": "The barrier for holes is the channel's valence edge less the insulator's, and that for electrons is the insulator's conduction edge less the channel's. By our own rule, the glass's valence edge passes over one filled level for every 20 anions, which in oxides usually puts it 0.2 to 0.7 eV under the highest, and with nitrogen can put it further. Its conduction edge passes over up to as many empty levels that are spread over fewer than ten atoms.", "notes_on_the_results": {"caveats": ["Half or more of this design's stacks partly crystallised, so its mean barriers aren't those of a wholly amorphous insulator."]}, "run_times": ["r²SCAN and HSE06 on the channel's crystal in our DFT code (8 atoms): 8 s on 16 vCPUs (Intel Xeon).", "melt, quench and vibrations of the glass with PET-MAD, 6 runs (95 atoms): 1,860 to 2,078 s each on 4 vCPUs (AMD EPYC).", "r²SCAN relaxation of the glass in our DFT code, 6 runs (95 atoms): 143 to 691 s each on 16 vCPUs (AMD EPYC, Intel Xeon).", "levels of the glass in our DFT code, once with HSE06 and twice with dielectric-dependent PBE0, 6 runs (95 atoms): 255 to 420 s each on 16 vCPUs (AMD EPYC, Intel Xeon).", "melt and quench of the insulator on the channel with PET-MAD, 10 runs (265 atoms): 585 to 1,486 s each on 16 vCPUs (AMD EPYC).", "r²SCAN relaxation of the stack in our DFT code, 10 runs (361 atoms): 249 to 399 s each on 16 vCPUs (AMD EPYC, Intel Xeon)."]}